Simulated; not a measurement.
{"formula": "TiGa2Al", "space_group": "I4/mmm", "property": "optical response and colour of a metal", "method": {"name": "r²SCAN", "program": "dft", "known_error": "In our tests on 21 metals, its reflectance near 633 nm missed the measured one by 4 percentage points in the median, but by 19 to 28 in copper, TiN and AuAl₂, and in an earlier test by 38 in VN."}, "notes": ["The spectrum is that of independent particles, without local fields or spin–orbit coupling. The free electrons' damping isn't calculated, but taken as 0.1 eV. The transitions between bands are smeared by 0.1 eV, and their lifetimes, which would smooth peaks and dips, are left out.", "A reflectance is a flat surface's at normal incidence, and the colour is that of its mirror reflection in daylight. They and ε are means over polarisations. The film is free-standing and has that mean ε, and the sunlight is AM1.5G. The sphere is far smaller than the wavelength, and a value for a range is a mean over photon energy.", "The lowest plasmon is taken as the first energy at which ε₁ rises through zero with an ε₂ under 2, or under 5 if that zero is sharp. The strongest peak of energy loss can lie far higher. Over 8 eV ε₁ often grazes zero, so the plasmon can be many eV wide, and another zero could have counted. Its energy hasn't been tested against measurement."], "values": {"unscreened_plasma_energy_of_free_electrons_eV": 4.58, "least_unscreened_plasma_energy_over_polarisations_eV": 4.43, "polarisation_of_plasmon_and_onset": "none, as they are those of the mean ε", "lowest_plasmon_eV": 15.98, "interband_onset_eV": null, "reflectance_percent": {"450 nm": 56, "550 nm": 51, "633 nm": 51, "650 nm": 51}, "permittivity_at_633_nm": {"ε1": 16, "ε2": 23}, "interband_ε2": {"0.5 eV": 18, "0.75 eV": 19, "1 eV": 13, "1.25 eV": 15, "1.5 eV": 20, "2 eV": 23, "3 eV": 25, "5 eV": 19}, "colour_CIELAB": {"L*": 77, "a*": 2, "b*": -3, "C*": 4}, "sunlight_absorbed_by_an_opaque_piece_percent": 48, "daylight_through_a_10_nm_film_percent": 18, "width_of_hyperbolic_range_eV": 0.0, "absorption_of_a_small_sphere_in_water_um2_per_um3": {"400 to 700 nm": 8.0, "700 to 1350 nm": 4.6}, "mean_interband_ε2_from_800_to_2500_nm": 17}, "structure": {"cell": {"a": 3.795, "c": 8.51}, "sites": [["Ti", "2a", 0, 0, 0], ["Ga", "4d", 0, 0.5, 0.25], ["Al", "2b", 0, 0, 0.5]], "relaxed_in": "r²SCAN", "starting_structure": "a calculated one from the Open Quantum Materials Database"}, "ground_state": {"method": "r²SCAN", "program": "dft", "energy_above_hull_meV_per_atom": 48, "magnetic_order": "none"}, "notes_on_the_results": {"notes": ["The free electrons' plasma energy is 4.58 eV (4.7 across c and 4.4 along c). The mean ε₁ first rises through zero at 0.96 eV, but with an ε₂ of 17 that is too damped to count as a plasmon. The lowest zero that is sharp, or has little loss, is the plasmon at 15.98 eV.", "Up to 8 eV, the mean ε₂ of the transitions between bands has local peaks of 29 at 2.7 eV and 25 at 3.8 eV. It is already over 1 at 0.3 eV, the lowest energy that is looked at, so no onset is given. A clear window, in which it stays under 1 just above the plasmon, is looked for only where the plasmon lies under 5 eV.", "Between 0.5 and 5 eV, a small sphere of it in water absorbs with its most prominent peak at 0.98 eV, where its cross-section for each volume is 6.0 μm² per μm³ and ε is 2.7 + 13i for the polarisation that absorbs most. By 5 eV that cross-section has risen further, to 24. The sphere's plasmon needs ε₁ near −3.5 and a small ε₂.", "From 4.05 eV to 4.69 eV, ε₁ is negative for one polarisation and positive for another, and that is the widest of several such stretches. But to count as hyperbolic it has to be larger in size than ε₂ in both, and no such range is 0.05 eV wide. Within that stretch it comes nearest at 4.24 eV, where ε is −4.9 + 24i across c and 2.7 + 20i along c.", "The remaining notes are on the crystal's structure and ground state.", "The crystal lies 48 meV per atom above another structure of this formula, one from OQMD in space group I-4m2."]}, "run_times": {"this_property": ["r²SCAN single point with independent-particle optics (4 atoms, 972 k-points, 486-point k-mesh for the optics, 46 bands, k·p interpolation between the k-points): 28 s on 4 vCPUs (Intel Xeon)."]}}